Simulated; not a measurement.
{"formula": "Y6AlTe5", "space_group": "C2/m", "property": "orbital make-up of the electronic states", "method": {"name": "r²SCAN+rVV10, with Löwdin's projections of the states", "program": "our DFT code", "known_error": "In our tests on 61 crystals, our DFT code and VASP agreed within 0.05 eV on a centre and 1 point on a share nine times in ten, but another choice of orbitals often changes a share by 10 to 60% of itself, and typically moves a centre by 0.1 eV, or by 0.3 for an early metal's d and 0.7 for a metal's p."}, "notes": ["Our DFT code projects the states on free atoms' orbitals, made orthogonal by Löwdin's method, and our own script averages over energy, so counts and shares are approximate.", "A shell's centre is the mean energy of the middle 80% of its filled states, over all its element's atoms, and its marks are the means around their 10% and 90% points. Its count includes its share of the bonds, so a formally empty shell has one too.", "Energies are from the Fermi level, and states are counted down to −17 eV. A shell may have gaps between its marks, so its centre is a mean and needn't be a level. Weight in a distant band can pull a mark far out, and the centre too.", "Densities of states are of both spins, and are converged to about 5%, except beside narrow peaks and in dips. Those at the Fermi level are averaged over about 0.1 eV, so beside a steep edge they take in its tail.", "The rest of the states lies in shells that aren't named, such as most elements' outer s, or in no orbital, as between the atoms. Most metals' empty p shells aren't projected on, so their neighbours' counts and shares take in part of that weight.", "The d shell of Y is wide enough to take in part of the neighbours' states, so its weight in the filled states and at the Fermi level can be too high.", "These states are calculated without spin–orbit coupling, which would split Te 5p."], "values": {"filled_shells": {"Y 4d": {"electrons_per_atom": 2.1, "centre_eV": -2.97, "lower_mark_eV": null, "upper_mark_eV": -0.4}, "Al 3p": {"electrons_per_atom": 2.6, "centre_eV": -1.39, "lower_mark_eV": -3.6, "upper_mark_eV": -0.9}, "Te 5s": {"electrons_per_atom": 1.6, "centre_eV": -12.65, "lower_mark_eV": -13.0, "upper_mark_eV": -12.3}, "Te 5p": {"electrons_per_atom": 4.5, "centre_eV": -4.3, "lower_mark_eV": -5.5, "upper_mark_eV": -3.3}}, "states_at_the_fermi_level_per_eV_per_atom": 0.43, "mean_states_per_eV_per_atom_in_ranges_from_the_fermi_level": {"−1.5 to 0 eV": 0.45, "−0.3 to 0 eV": 0.38, "0 to 0.3 eV": 0.47, "0 to 1.5 eV": 0.67}, "shares_at_the_fermi_level_percent": {"Y 4d": 84, "Te 5p": 7, "Al 3p": 3, "the rest": 6}, "states_at_the_fermi_level_per_eV_per_atom_of_its_element": {"Y 4d": 0.73, "Al 3p": 0.15, "Te 5s": 0.004, "Te 5p": 0.073}}, "structure": {"cell": {"a": 7.528, "b": 12.995, "c": 7.525, "beta": 109.33}, "sites": [["Y", "4i", 0.2311, 0, 0.7598], ["Y", "8j", 0.2342, 0.1567, 0.2351], ["Al", "2a", 0, 0, 0], ["Te", "2d", 0, 0.5, 0.5], ["Te", "4g", 0, 0.3352, 0], ["Te", "4h", 0, 0.1744, 0.5]], "relaxed_in": "r²SCAN+rVV10", "starting_structure": "a calculated one from the Alexandria database"}, "ground_state": {"method": "r²SCAN+rVV10", "program": "our DFT code", "energy_above_hull_meV_per_atom": 0, "magnetic_order": "none"}, "notes_on_the_results": {"notes": ["Part of Y 4d lies far down, among the s bands, which pull its lower mark down to −8.1 eV, so that isn't given as a value.", "Within 1.5 eV of the Fermi level the density of states, per eV and atom and averaged over about 0.1 eV, is highest (1.14) at the upper end of that range. Within 1.5 eV of the Fermi level it is lowest (0.16) at −0.75 eV."]}, "run_times": {"this_property": ["Our DFT code, r²SCAN+rVV10 single point with density of states (12 atoms, 180 k-points, 1,210-point k-mesh for the density of states): 66 s on 16 vCPUs (AMD EPYC)."]}}